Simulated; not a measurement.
{"title": "Later ligand exchange, on amorphous InGaZnO₄ with 6.9 OH per nm²: first TiCl₄ binds at O–H and loses Cl as HCl; and in this step the grafted group loses Cl as HCl to another O–H", "sort": "later ligand exchange", "process": "Steps of this sort occur in a precursor's half-cycle of atomic layer deposition. These molecules and this surface are one of many combinations that were calculated for comparison, and need not be a working process.", "equation": "O–H* + O–TiCl₃* → (O)₂TiCl₂* + HCl", "notation": "A star marks what is bound to the surface. The atoms before a grafted atom count the surface's hydrogens that its ligands have taken, and it may be bonded to more.", "surface": "amorphous InGaZnO₄ with 6.9 OH per nm², carrying the product of O–H* + TiCl₄ → O–TiCl₃* + HCl. Its Ti atom is bonded to one O and one OH of the face's own", "molecules": ["TiCl₄, titanium tetrachloride", "HCl, hydrogen chloride"], "series": [{"series": "on several surfaces: first TiCl₄ binds at X–H and loses Cl as HCl; and in this step the grafted group loses Cl as HCl to another X–H", "what_changes": "the surface", "here": "amorphous InGaZnO₄ with 6.9 OH per nm²"}, {"series": "on amorphous InGaZnO₄ with 6.9 OH per nm²: first MCl₄ binds at O–H and loses Cl as HCl; and in this step the grafted group loses Cl as HCl to another O–H", "what_changes": "the central atom M", "here": "Ti"}, {"series": "on amorphous InGaZnO₄ with 6.9 OH per nm²: first TiL₄ binds at O–H and loses L as HL; and in this step the grafted group loses L as HL to another O–H", "what_changes": "the ligand L", "here": "Cl"}, {"series": "on amorphous InGaZnO₄ with 6.9 OH per nm²: TiCl₄ loses one Cl after another, the first as it arrives from the gas", "what_changes": "the number of ligands already lost", "here": 1}], "method": {"slab": "The slab was cut from a glass that the learned potential PET-MAD-S 1.6 quenched from the melt, and that r²SCAN+rVV10 relaxed to zero stress. Its lower part is held, and carries three split water molecules. That potential placed the water, and annealed the slab, and r²SCAN+rVV10 then chose among several forms. This is one patch of 1.2 nm² of one glass, whose sites differ from each other and from other patches'. For this record DFT relaxed all but the 49 held atoms of the slab's 108 (Ga₁₂In₁₂TiZn₁₂H₁₃O₅₅Cl₃), in a periodic cell of 10.83 by 10.76 Å at 88° (1.16 nm²) that is 27.5 Å high. Any DFT that went into making the slab beforehand, as for its lattice constants, was done in our DFT code, another plane-wave PAW code.", "dft": "Plane-wave PAW DFT in VASP 6.6.1, with a cutoff of 500 eV, the Γ point alone, Gaussian smearing of 0.01 eV and a dipole correction. Each gas is one molecule in a box, at the same cutoff. The PAW datasets are VASP's Cl_h, Ga_d, H_GW, In_d, O_GW_new, Ti_sv_GW and Zn_GW, whose projectors are applied in real space on slabs. Structures were converged on r²SCAN+rVV10's own forces, to 0.03 eV/Å unless a doubt says otherwise, by our optimiser, in which a learned potential only chooses the next point. Each energy is then a single point from a fresh start, with its total moment held at a whole number. Where a closed shell on a slab had orbitals that polarise easily, or a narrow gap, a start with opposed moments was tried too, and a triplet if that won, if the gap was narrow or, in r²SCAN+rVV10, if one atom had filled and empty levels close together. A molecule with a small gap was tried at other total moments. Other methods began from r²SCAN+rVV10's moments, and on a slab kept an open shell's total. The lowest state is given, and that search can miss a lower one. The values in HSE06-D3(BJ), rev-vdW-DF2 and RPBE are such single points on r²SCAN+rVV10's structures, and not those methods' own minima or saddles. RPBE has no dispersion term, so can put a state that dispersion binds, as it does a large adsorbed molecule, far too high. Short launches in RPBE start each run, seed its spins, and print the charges of r²SCAN+rVV10's orbitals, which they then hold still. Their energies and forces, of which VASP can warn, aren't used.", "search": "Paths were searched with the potential PET-MAD (PET-MAD-S 1.6, learned from r²SCAN without spin), with D3(BJ) added. From 18 choices of reacting atoms it relaxed 195 poses with the bonds half made, tried to climb from 32 of them to saddles, and drove the bonds from 20 other starts, and found 26 paths, repeats included. The choices were of these sorts: at an OH bonded to one Ga and one Ti, with that group's own hydrogen; at an OH bonded to two Zn, with that group's own hydrogen; at an OH bonded to one Ga and one In, with that group's own hydrogen; at an O atom bonded to two Ga and one Zn, with the proton of a neighbour, an OH bonded to two Zn; at an O atom bonded to one Ga, one In and one Zn, with the proton of a neighbour, an OH bonded to two Zn. A second learned potential made 186 further searches for saddles. 6 of the lowest paths were then tried in DFT. The record gives one that runs downhill from the gas if there is one, and otherwise the lowest, preferring those without side reactions. Each saddle has a negative curvature in DFT, and was followed down on both sides. A lower path, or another reaction altogether, may exist.", "zero_point_terms": "They are harmonic, from the vibrations of 8 atoms at and around the reacting bonds, with all the others held. Each is for r²SCAN+rVV10's own states, and needn't suit a method whose value is between others. DFT's are from central differences of 0.03 Å, which soften the turning of an X–H, so that a free H₂'s or HF's reads up to about 200i cm⁻¹. "}, "known_errors": ["This sort of step missed our check against measurements. Against 4 measured apparent activation energies, of silanes with silica's OH and of water with Al–CH₃, with zero-point terms added, r²SCAN+rVV10 was off by 0.27 eV on average (31% of their mean size), and too low in 2. On the same structures the error was 0.26 eV (30%) in HSE06-D3(BJ), 0.28 eV (33%) in rev-vdW-DF2, 0.48 eV (56%) in RPBE. Of 5 differences over 0.3 eV between those cases, r²SCAN+rVV10 had the right sign in 3, and was off by 0.45 eV (55%) on average. One reference was measured in supercritical CO₂, and one is our slope through two measured rates. No barrier of a metal precursor, or on a nitride, was checked. As a rough test of energies, one molecule's ligand exchanges in r²SCAN+rVV10 released this share of a whole cycle's measured heat, which includes the film's condensation: 72% for Al₂O₃. These checks, and any counts of repeated searches, are from calculations in our DFT code, another code. On our DFT code's structures for 81 cases, VASP's barriers and energies differed from that code's by a mean 0.016 eV in r²SCAN+rVV10 (1.4% of their mean size), by 0.009 eV or less in HSE06-D3(BJ) and RPBE (under 1%), and by 0.031 eV in rev-vdW-DF2 (3%). In the 38 quickest of 64 cases that were repeated whole, r²SCAN+rVV10's values differed by a median 0.013 eV (1%). But three of those searches ended with another path or site, and had values up to fourfold, or 1.5 eV, apart.", "In 97 random steps of this kind, searched with one potential, a second search with twice the tries found a path more than 0.1 eV lower, or one with no barrier, in 16, where barriers averaged 0.9 eV. Three slower ones hadn't ended, and neither search can find a mechanism that wasn't among its routes.", "In our DFT code, a finer k-mesh moved barriers and reaction energies by under 0.01 eV on average (under 1%), and by 0.17 eV at most.", "Energies are electronic ones, extrapolated to no smearing, with no zero-point, thermal or entropy terms and no spin–orbit coupling. They hold for this slab and coverage, and the slab's size wasn't varied for this case."], "reacting_bonds": {"site_and_mechanism": "at an OH bonded to one Ga and one Ti, with that group's own hydrogen", "bonds_to_form": ["H101–Cl106"], "bonds_to_break": ["O66–H101"], "bonds_free_to_break_or_stay": ["Ti105–Cl106"]}, "outcome": "One saddle was found on the path. The path's largest rise is from the surface before the step to the products apart.", "values": [{"quantity": "barrier", "definition": "The energy of the saddle less that of the surface before the step. The path itself starts 0.20 eV above the latter, and no barrier between those two was calculated.", "eV": {"r²SCAN+rVV10": 0.74, "HSE06-D3(BJ)": 0.58, "rev-vdW-DF2": 0.6, "RPBE": 0.18}, "agreement": "The slab's 3 methods with dispersion span 0.16 eV, or 22% of r²SCAN+rVV10's value.", "zero_point_term_to_add_eV": {"r²SCAN+rVV10": -0.08}}, {"quantity": "reverse barrier", "definition": "The energy of the saddle less that of the path's end.", "eV": {"r²SCAN+rVV10": 0.23, "HSE06-D3(BJ)": 0.23, "rev-vdW-DF2": 0.28, "RPBE": 0.39}, "agreement": "The slab's 3 methods with dispersion span 0.05 eV, or 22% of r²SCAN+rVV10's value.", "zero_point_term_to_add_eV": {"r²SCAN+rVV10": 0.03}}, {"quantity": "largest rise", "definition": "Each method's own largest rise from one state to a later one, between the reactants and the products, among the states that it calculated. In r²SCAN+rVV10 it's from the surface before the step to the products apart.", "eV": {"r²SCAN+rVV10": 0.91, "HSE06-D3(BJ)": 0.77, "rev-vdW-DF2": 0.69, "RPBE": 0.18}, "agreement": "The slab's 3 methods with dispersion span 0.22 eV, or 24% of r²SCAN+rVV10's value.", "zero_point_term_to_add_eV": {"r²SCAN+rVV10": -0.15}}, {"quantity": "reaction energy", "definition": "The energy of the products apart less that of the surface before the step. It's negative where the step releases energy. The surface after was relaxed from this path's end, and may not be in its lowest form.", "eV": {"r²SCAN+rVV10": 0.91, "HSE06-D3(BJ)": 0.77, "rev-vdW-DF2": 0.69, "RPBE": -0.09}, "agreement": "The slab's 3 methods with dispersion agree on the sign, and span 0.22 eV, or 24% of r²SCAN+rVV10's value. RPBE, without dispersion, has the opposite sign to r²SCAN+rVV10.", "zero_point_term_to_add_eV": {"r²SCAN+rVV10": -0.15}}, {"quantity": "reaction energy before anything leaves", "definition": "The energy of the path's end less that of the surface before the step.", "eV": {"r²SCAN+rVV10": 0.51, "HSE06-D3(BJ)": 0.35, "rev-vdW-DF2": 0.32, "RPBE": -0.21}, "agreement": "The slab's 3 methods with dispersion agree on the sign, and span 0.19 eV, or 37% of r²SCAN+rVV10's value. RPBE, without dispersion, has the opposite sign to r²SCAN+rVV10.", "zero_point_term_to_add_eV": {"r²SCAN+rVV10": -0.1}}, {"quantity": "desorption energy of what leaves", "definition": "The energy of the products apart less that of the path's end. It includes the surface's relaxation afterwards, and no barrier to it was searched for.", "eV": {"r²SCAN+rVV10": 0.4, "HSE06-D3(BJ)": 0.41, "rev-vdW-DF2": 0.37, "RPBE": 0.11}, "agreement": "The slab's 3 methods with dispersion agree on the sign, and span 0.04 eV, or 10% of r²SCAN+rVV10's value. RPBE, without dispersion, has the same sign as r²SCAN+rVV10.", "zero_point_term_to_add_eV": {"r²SCAN+rVV10": -0.04}}], "rate_constants": {"about": "log₁₀ of rates in s⁻¹ over one saddle at one site, by harmonic transition-state theory. Each takes its method's energies, and r²SCAN+rVV10's quantum vibrations of the atoms that the zero-point terms cover, with those under 50 cm⁻¹ raised to that. The spread is that of the methods with dispersion. It isn't the whole error, since tunnelling, other paths, anharmonic motion and the other atoms' entropy are left out. None is given where a barrier is too low for the theory, or from a molecule that the method binds by under 3kT. They haven't been checked against measurements, and aren't rates of growth or etching.", "tables": [{"of": "From the surface before the step over the saddle. The products lie above this saddle, so the whole step can be far slower.", "rates": [{"celsius": 100, "log10_per_second": {"r²SCAN+rVV10": 3.8, "HSE06-D3(BJ)": 5.9, "rev-vdW-DF2": 5.7, "RPBE": 11.3}, "spread_in_decades": 2.1}, {"celsius": 200, "log10_per_second": {"r²SCAN+rVV10": 5.7, "HSE06-D3(BJ)": 7.4, "rev-vdW-DF2": 7.2, "RPBE": 11.6}, "spread_in_decades": 1.7}, {"celsius": 300, "log10_per_second": {"r²SCAN+rVV10": 6.9, "HSE06-D3(BJ)": 8.3, "rev-vdW-DF2": 8.2, "RPBE": 11.8}, "spread_in_decades": 1.4}, {"celsius": 400, "log10_per_second": {"r²SCAN+rVV10": 7.8, "HSE06-D3(BJ)": 9.0, "rev-vdW-DF2": 8.8, "RPBE": 11.9}, "spread_in_decades": 1.2}]}, {"of": "Backwards from the path's end over the saddle. The molecule can desorb instead, so this doesn't rank gases by how readily they react.", "rates": [{"celsius": 100, "log10_per_second": {"r²SCAN+rVV10": 8.3, "HSE06-D3(BJ)": 8.3, "rev-vdW-DF2": 7.6, "RPBE": null}, "spread_in_decades": 0.7}, {"celsius": 200, "log10_per_second": {"r²SCAN+rVV10": 9.0, "HSE06-D3(BJ)": 9.0, "rev-vdW-DF2": 8.4, "RPBE": null}, "spread_in_decades": 0.6}, {"celsius": 300, "log10_per_second": {"r²SCAN+rVV10": 9.4, "HSE06-D3(BJ)": 9.5, "rev-vdW-DF2": 9.0, "RPBE": null}, "spread_in_decades": 0.5}, {"celsius": 400, "log10_per_second": {"r²SCAN+rVV10": 9.7, "HSE06-D3(BJ)": 9.8, "rev-vdW-DF2": 9.4, "RPBE": null}, "spread_in_decades": 0.4}]}]}, "notes": ["A separate search over sites and conformers found no product of this equation alone that lies more than 0.05 eV below this path's.", "HSE06-D3(BJ)'s exact exchange is on VASP's coarser grid (PRECFOCK = Fast). "], "states": {"about": "All of these are r²SCAN+rVV10's, unless a key names another method. An atom's number is its place in the cell, and a bonded neighbour is any atom within about 1.3 times the sum of the covalent radii, which at a saddle can be a mere contact. Energies count from the surface before the step, with any arriving gas far away. An imaginary wavenumber is from DFT's curvature along a direction that the optimiser's model gave, so its size is roughly a lower limit. Stiff vibrations are the harmonic ones above 1300 cm⁻¹, of the atoms around the reacting bonds alone. A slab's gap and edges are those of the whole thin slab at its k-points, surface states and underside included, so they aren't the material's own. Where a molecule has no bound empty level, its LUMO is a state of its box. The dipole is the whole cell's, and is positive where its positive end is on top. Bader's charges are from VASP's smooth valence density, in basins that critic2 found, and in tests lay up to 0.23 e from those of our DFT code (about 6% of Si's, and 10% of H's). ", "in_order": [{"state": "the surface before the step", "is": "a minimum", "energy_eV": 0.0, "lengths_Å": {"H101–Cl106": 4.76, "O66–H101": 0.97, "Ti105–Cl106": 2.23}, "stiff_vibrations_per_cm": [3689], "bonded_neighbours_Å": {"O66": "H101 0.97, Ga81 1.95, Ti105 2.03", "H101": "O66 0.97", "Ti105": "O97 1.72, O66 2.03, Cl106 2.23, Cl107 2.30, Cl108 2.43", "Cl106": "Ti105 2.23"}, "bader_charges_e": {"O66": -1.28, "H101": 0.64, "Ti105": 2.14, "Cl106": -0.57}, "gap_eV": {"r²SCAN+rVV10": 1.79, "HSE06-D3(BJ)": 2.94}, "band_edges_from_the_vacuum_eV": {"r²SCAN+rVV10": {"highest_filled": -6.51, "lowest_empty": -4.71}, "HSE06-D3(BJ)": {"highest_filled": -7.34, "lowest_empty": -4.4}}, "dipole_e_Å": -0.82}, {"state": "the path's start", "is": "a minimum", "energy_eV": 0.2, "lengths_Å": {"H101–Cl106": 2.27, "O66–H101": 0.97, "Ti105–Cl106": 2.41}, "other_bonds_since_the_reactants": "Ga81–Cl108 parted"}, {"state": "the saddle", "is": "a saddle", "energy_eV": 0.74, "lengths_Å": {"H101–Cl106": 1.72, "O66–H101": 1.08, "Ti105–Cl106": 3.26}, "angles_deg": {"O66–H101–Cl106": 155, "Ti105–Cl106–H101": 45}, "stiff_vibrations_per_cm": [1980], "bonded_neighbours_Å": {"O66": "H101 1.08, Ga81 1.85, Ti105 1.91", "H101": "O66 1.08", "Ti105": "O97 1.72, O66 1.91, Cl108 2.20, Cl107 2.23", "Cl106": "none"}, "bader_charges_e": {"O66": -1.27, "H101": 0.62, "Ti105": 2.14, "Cl106": -0.7}, "gap_eV": {"r²SCAN+rVV10": 1.85, "HSE06-D3(BJ)": 3.0}, "dipole_e_Å": -0.86, "other_bonds_since_the_reactants": "Ga81–Cl108 parted"}, {"state": "the path's end", "is": "a minimum", "energy_eV": 0.51, "lengths_Å": {"H101–Cl106": 1.34, "O66–H101": 1.59, "Ti105–Cl106": 4.1}, "stiff_vibrations_per_cm": [2069], "bonded_neighbours_Å": {"O66": "Ti105 1.80, Ga81 1.84", "H101": "Cl106 1.34", "Ti105": "O97 1.73, O66 1.80, Cl108 2.22, Cl107 2.24", "Cl106": "H101 1.34"}, "bader_charges_e": {"O66": -1.18, "H101": 0.44, "Ti105": 2.13, "Cl106": -0.48}, "gap_eV": {"r²SCAN+rVV10": 1.85, "HSE06-D3(BJ)": 3.0}, "dipole_e_Å": -0.81, "other_bonds_since_the_reactants": "Ga81–Cl108 parted"}, {"state": "the surface after the step", "is": "a minimum", "bonded_neighbours_Å": {"O66": "Ti105 1.75, Ga81 1.81", "Ti105": "O97 1.75, O66 1.75, Cl108 2.22, Cl107 2.28"}, "bader_charges_e": {"O66": -1.14, "Ti105": 2.13}, "gap_eV": {"r²SCAN+rVV10": 1.83, "HSE06-D3(BJ)": 2.98}, "band_edges_from_the_vacuum_eV": {"r²SCAN+rVV10": {"highest_filled": -6.51, "lowest_empty": -4.68}, "HSE06-D3(BJ)": {"highest_filled": -7.33, "lowest_empty": -4.35}}, "dipole_e_Å": -0.78, "other_bonds_since_the_reactants": "Ga81–Cl108 parted"}, {"state": "the leaving gas", "is": "a molecule of HCl", "lengths_Å": {"H101–Cl106": 1.28}, "stiff_vibrations_per_cm": [2977], "bonded_neighbours_Å": {"H101": "Cl106 1.28", "Cl106": "H101 1.28"}, "bader_charges_e": {"H101": 0.3, "Cl106": -0.3}, "homo_lumo_gap_eV": {"r²SCAN+rVV10": 7.8, "HSE06-D3(BJ)": 8.31}}]}, "structures": {"about": "Positions in Å of the reacting groups and the atoms that hold them, with the vacuum along +z. The slab is periodic in its plane, so two bonded atoms may be printed a cell apart. The minima and saddles are r²SCAN+rVV10's.", "the path's start": "O66 7.08 6.18 17.54; Ga81 8.54 6.42 16.44; O97 6.28 8.91 17.14; H101 6.51 5.48 17.18; Ti105 5.68 7.67 18.15; Cl106 4.34 6.10 16.91; Cl107 3.75 8.59 18.88; Cl108 6.83 7.78 20.06", "the saddle": "O66 6.96 6.24 17.33; Ga81 8.50 6.40 16.33; O97 6.27 8.89 17.19; H101 6.52 5.33 17.69; Ti105 5.94 7.58 18.24; Cl106 5.37 4.38 18.55; Cl107 3.73 7.57 18.52; Cl108 7.00 8.01 20.11", "the path's end": "O66 7.08 6.37 17.61; Ga81 8.51 6.42 16.46; O97 6.26 9.05 17.15; H101 6.59 4.91 17.99; Ti105 6.13 7.75 18.28; Cl106 6.21 3.65 18.28; Cl107 3.98 7.13 18.44; Cl108 7.08 8.40 20.18"}, "run_times": ["search for the lowest product with the learned potential PET-MAD and D3(BJ), 2 runs (108 to 110 atoms): 316 to 767 s each on 16 vCPUs (AMD EPYC, Intel Xeon).", "first guesses at the step's saddles with the learned potential PET-MAD and D3(BJ), 2 runs (108 to 110 atoms): 427 to 595 s each on 16 vCPUs (AMD EPYC).", "relaxations with a learned potential, and not DFT, 2 runs (106 to 108 atoms): 24 to 26 s each on one shared H100.", "checks of the proposed structures with the learned potential PET-MAD and D3(BJ), 3 runs (108 to 110 atoms): 35 to 137 s each on 8 vCPUs (AMD EPYC, Intel Xeon).", "r²SCAN+rVV10 relaxation in VASP, with the learned potential PET-MAD choosing the steps, 11 runs (105 to 108 atoms): 789 to 6,446 s each on 32 vCPUs (AMD EPYC).", "r²SCAN+rVV10 single point in VASP, after a rough start in RPBE, 16 runs (105 to 108 atoms): 571 to 5,749 s each on 32 vCPUs (AMD EPYC, Intel Xeon).", "r²SCAN+rVV10 relaxation of a molecule in VASP, with the learned potential PET-MAD choosing the steps, 2 runs (2 to 5 atoms): 79 to 191 s each on 8 vCPUs (AMD EPYC).", "r²SCAN+rVV10 single point of a molecule in VASP, after a rough start in RPBE, 2 runs (2 to 5 atoms): 129 to 210 s each on 8 vCPUs (AMD EPYC).", "search for the step's paths with the learned potential PET-MAD and D3(BJ) (108 atoms): 3,547 s on 16 vCPUs (AMD EPYC).", "searches for saddles and their ends with a learned potential, and not DFT, 3 runs (108 atoms): 16 to 400 s each on one shared H100.", "turning groups about their bonds, with no energies: 3 s on 4 vCPUs (AMD EPYC).", "r²SCAN+rVV10 search for saddles and their ends in VASP, with the learned potential PET-MAD choosing the steps (108 atoms): 26,101 s on 32 vCPUs (AMD EPYC).", "rev-vdW-DF2 single point of a molecule in VASP, after a rough start in RPBE (2 atoms): 34 s on 8 vCPUs (Intel Xeon).", "RPBE single point of a molecule in VASP, after a rough start in RPBE (2 atoms): 14 s on 8 vCPUs (Intel Xeon).", "HSE06-D3(BJ) single point of a molecule in VASP, after a rough start in RPBE (2 atoms): 26 s on 8 vCPUs (Intel Xeon).", "rev-vdW-DF2 single point in VASP, after a rough start in RPBE, 4 runs (106 to 108 atoms): 533 to 1,157 s each on 16 vCPUs (AMD EPYC).", "RPBE single point in VASP, after a rough start in RPBE, 4 runs (106 to 108 atoms): 316 to 476 s each on 16 vCPUs (AMD EPYC, Intel Xeon).", "HSE06-D3(BJ) single point in VASP, after a rough start in RPBE, 4 runs (106 to 108 atoms): 1,393 to 5,114 s each on 32 vCPUs (AMD EPYC).", "r²SCAN+rVV10 force constants by finite differences in VASP, 4 runs (106 to 108 atoms): 5,483 to 7,975 s each on 32 vCPUs (AMD EPYC).", "r²SCAN+rVV10 force constants by finite differences in VASP (2 atoms): 251 s on 8 vCPUs (Intel Xeon)."]}